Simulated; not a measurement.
{"material": "amorphous Zr₀.₈B₀.₂O₁.₆₃N₀.₁₈ on monolayer MoS₂", "family": "amorphous insulators on monolayer channels", "design": {"channel": "MoS2", "host": "Zr", "guest": "B", "share": 0.2, "nitrogen": 0.1}, "what": "one periodic stack of amorphous Zr₀.₈B₀.₂O₁.₆₃N₀.₁₈ and monolayer MoS₂, with two interfaces", "formula": "Mo12Zr33B8H8N8O70S24", "method": "A stack is periodic, with one perfect trigonal prismatic sheet of 12 formula units between the two faces of a film of the insulator. The film was melted and quenched alone by the learned potential PET-MAD, with every mass set to 25 u, and four hydrogens on each face, which extra anions balance (two H₂O in an oxide). Restraints kept it within 21 Å, the anions apart, and each hydrogen on an anion near its face. That potential, with D3's dispersion, laid the sheet on the film and set the stack's height. Then r²SCAN+rVV10 relaxed its atoms for up to about eight steps at Γ, and r²SCAN at one other k-point lined up the sheet and the film's middle by the potentials at their atoms. The insulator's edges are medians over 6 cells of the glass alone, which PET-MAD quenched and r²SCAN relaxed. They are from PBE0 with 1/ε∞ of exact exchange, in one snapshot of PET-MAD's zero-point and 300 K vibrations. The sheet is cut from the 2H crystal, as r²SCAN+rVV10 relaxes that. Its edges are the free sheet's in HSE06, each moved as spin–orbit coupling moves r²SCAN's. The code is our DFT code, but for the crystal, the spin–orbit shifts and the glass's ε∞, which are VASP's.", "check_against_measurements": {"summary": "This method failed its check, against 20 barriers for holes by photoemission on MoS₂ and WS₂ of one or more layers. A change of insulator was 1.31 eV off (root mean square), where 0.5 was allowed and predicting no change gives 1.28. The values were 1.0 eV off, and the worst, one each of TiO₂ and ZnO, 2.5 eV. Three changes of channel on silica were 0.95 eV off, against 0.57. Six conduction edges by internal photoemission were from 0.4 eV too low to 1.4 eV too high. These figures are from before hydrogen was tethered to the anions in the melt. The channel's gap, which the barrier for electrons subtracts, is unchecked, as are the density, the permittivity and the bonds.", "properties": {}}, "caveats": ["The barriers rest on the dipoles of the film's faces, which the potential and the assumed amount of hydrogen set, and the standard errors leave that out. The potential feels no long-range field, and nothing keeps a film unpolarised. So a stack's barriers are for the film's middle, between faces whose own can differ by 2 eV. An insulator that is grown on a sheet may meet it quite differently, and its screening of the sheet's gap isn't included.", "A stack has a gap if r²SCAN gives it over 0.3 eV at its one k-point. The others are averaged in, and the mean is unsound if they are the majority.", "By our own rule, a cell is partly crystallised if its cations' strongest Bragg peak is over half a perfect crystal's. Glassy ones have 0.15 to 0.4 of it, and some lie between.", "The hybrid's gaps of these glasses can miss those of real films by about 2 eV either way. Silica's is 9.9 eV against a measured 8.9 (Afanas'ev and Stesmans, 2000).", "The quick quench leaves defects in some films, such as molecules of water, or silicon with under four anions."], "against_photoemission": "This very pair wasn't compared. In the check's ZrO₂ on monolayer MoS₂, the barrier for holes is 1.51 eV below one group's measured value. In the check's ZrO₂ on multilayer MoS₂, the barrier for holes is 0.23 eV above one group's measured value. Those two groups' measurements conflict by about 1.7 eV, once the calculated change with thickness is allowed for. Nitrogen moves the valence edge, and this design may miss by another amount.", "this_stack": {"electron_barrier_ev": 2.049, "hole_barrier_ev": 0.849, "r2scan_gap_at_one_k_point_ev": 2.139}, "mean_of_all_stacks": {"electron_barrier_ev": 1.737, "hole_barrier_ev": 1.161, "percent_with_a_gap": 100.0}, "partly_crystallised": false, "strongest_bragg_peak_of_the_cations": 0.238, "closest_pair_across_without_hydrogen": {"atoms": "S–O", "angstrom": 3.16}, "hydrogens_on_no_anion": 0, "oxygens_with_two_or_more_hydrogens": 0, "quench_ps": 14.7, "structure_from_learned_potential": {"lattice_angstrom": [[11.0, 0.0, 0.0], [-5.5, 9.526, 0.0], [0.0, 0.0, 27.303]], "sites_fractional": [["Mo", 0.1705, 0.6694, 0.0485], ["S", 0.8377, 0.3356, 0.992], ["S", 0.8379, 0.336, 0.1059], ["Mo", 0.3355, 0.0006, 0.0492], ["S", 0.0037, 0.6687, 0.9917], ["S", 0.0043, 0.6695, 0.1056], ["Mo", 0.1697, 0.1675, 0.0486], ["S", 0.8368, 0.8348, 0.9919], ["S", 0.8375, 0.8359, 0.1057], ["Mo", 0.3368, 0.5021, 0.0488], ["S", 0.0034, 0.1682, 0.9916], ["S", 0.0032, 0.1677, 0.1054], ["Mo", 0.5033, 0.8358, 0.049], ["S", 0.1706, 0.5024, 0.9917], ["S", 0.1709, 0.5038, 0.1052], ["Mo", 0.5038, 0.3358, 0.0492], ["S", 0.17, 0.001, 0.9918], ["S", 0.1692, 0.0014, 0.1058], ["Mo", 0.6713, 0.669, 0.0492], ["S", 0.3373, 0.3353, 0.992], ["S", 0.336, 0.3349, 0.1057], ["Mo", 0.8369, 0.0012, 0.0486], ["S", 0.5048, 0.669, 0.9926], ["S", 0.5038, 0.6689, 0.1058], ["Mo", 0.671, 0.1688, 0.0491], ["S", 0.337, 0.836, 0.992], ["S", 0.3362, 0.8351, 0.1059], ["Mo", 0.8376, 0.5024, 0.0489], ["S", 0.5025, 0.1677, 0.9931], ["S", 0.5034, 0.1686, 0.1059], ["Mo", 0.0033, 0.8349, 0.0487], ["S", 0.6706, 0.5022, 0.9922], ["S", 0.671, 0.5026, 0.106], ["Mo", 0.0041, 0.3354, 0.0488], ["S", 0.6701, 0.0022, 0.992], ["S", 0.6711, 0.0023, 0.1058], ["Zr", 0.0296, 0.3578, 0.7888], ["Zr", 0.3777, 0.5076, 0.7518], ["Zr", 0.6371, 0.7885, 0.4653], ["O", 0.6648, 0.1829, 0.4679], ["Zr", 0.9974, 0.2978, 0.6023], ["O", 0.5614, 0.2384, 0.7836], ["O", 0.6559, 0.2924, 0.8919], ["Zr", 0.1738, 0.2649, 0.4638], ["B", 0.921, 0.5594, 0.817], ["N", 0.5085, 0.7931, 0.6163], ["O", 0.7007, 0.3941, 0.5941], ["O", 0.6393, 0.6527, 0.4167], ["O", 0.2216, 0.1421, 0.6425], ["O", 0.5763, 0.6542, 0.5239], ["O", 0.1046, 0.3058, 0.5295], ["O", 0.4398, 0.7304, 0.7653], ["O", 0.298, 0.6385, 0.5507], ["B", 0.9628, 0.9104, 0.4655], ["Zr", 0.8971, 0.5683, 0.4394], ["O", 0.6772, 0.8608, 0.8304], ["Zr", 0.2518, 0.6486, 0.4044], ["O", 0.0395, 0.5531, 0.3838], ["O", 0.5447, 0.2646, 0.5237], ["O", 0.1892, 0.5113, 0.7407], ["O", 0.0084, 0.2041, 0.4254], ["Zr", 0.6618, 0.1989, 0.6366], ["O", 0.0293, 0.5597, 0.7917], ["O", 0.2934, 0.618, 0.3359], ["O", 0.9666, 0.7909, 0.448], ["O", 0.6939, 0.9953, 0.4184], ["Zr", 0.2156, 0.7068, 0.7506], ["Zr", 0.5759, 0.4795, 0.5325], ["O", 0.0574, 0.3435, 0.2035], ["B", 0.088, 0.0882, 0.659], ["B", 0.3386, 0.2821, 0.3655], ["O", 0.8535, 0.6119, 0.3632], ["Zr", 0.3528, 0.5061, 0.2995], ["O", 0.9547, 0.8971, 0.792], ["O", 0.2347, 0.3943, 0.8136], ["O", 0.7989, 0.616, 0.6352], ["O", 0.2205, 0.4752, 0.4488], ["Zr", 0.1161, 0.502, 0.5087], ["O", 0.4767, 0.3207, 0.3533], ["N", 0.3861, 0.0333, 0.4929], ["B", 0.0236, 0.4195, 0.2306], ["O", 0.288, 0.8532, 0.414], ["O", 0.5112, 0.076, 0.5732], ["O", 0.9271, 0.3156, 0.8503], ["O", 0.9498, 0.6586, 0.8518], ["O", 0.6723, 0.4123, 0.4183], ["Zr", 0.911, 0.4781, 0.3264], ["O", 0.0517, 0.9866, 0.696], ["Zr", 0.5346, 0.823, 0.6898], ["N", 0.9961, 0.4935, 0.26], ["Zr", 0.3857, 0.0624, 0.8049], ["Zr", 0.1185, 0.0671, 0.7728], ["Zr", 0.4927, 0.2503, 0.4452], ["Zr", 0.6279, 0.4332, 0.7525], ["O", 0.4397, 0.5995, 0.6829], ["O", 0.7855, 0.4545, 0.8071], ["Zr", 0.5021, 0.9644, 0.4403], ["O", 0.3926, 0.7035, 0.8868], ["O", 0.4649, 0.4387, 0.5996], ["O", 0.7818, 0.1953, 0.5765], ["O", 0.699, 0.4196, 0.2969], ["N", 0.796, 0.2755, 0.3523], ["Zr", 0.5961, 0.2135, 0.3322], ["O", 0.8243, 0.2215, 0.764], ["O", 0.2513, 0.1136, 0.8302], ["B", 0.1352, 0.839, 0.5862], ["N", 0.7457, 0.8804, 0.7155], ["O", 0.5706, 0.5733, 0.7852], ["O", 0.5518, 0.0402, 0.8393], ["Zr", 0.7774, 0.3352, 0.5257], ["Zr", 0.9147, 0.7624, 0.6845], ["O", 0.262, 0.856, 0.6036], ["Zr", 0.1801, 0.8823, 0.4711], ["O", 0.8439, 0.9058, 0.4774], ["O", 0.9914, 0.1251, 0.6462], ["B", 0.7255, 0.4739, 0.6367], ["O", 0.872, 0.2757, 0.6629], ["O", 0.7972, 0.6413, 0.7383], ["O", 0.9803, 0.4516, 0.5657], ["O", 0.118, 0.6651, 0.4702], ["O", 0.2674, 0.3255, 0.337], ["Zr", 0.4299, 0.3, 0.6588], ["O", 0.2735, 0.0296, 0.7431], ["O", 0.1049, 0.8251, 0.5391], ["Zr", 0.2498, 0.9481, 0.6714], ["Zr", 0.7457, 0.7835, 0.779], ["O", 0.3183, 0.4741, 0.2262], ["O", 0.1881, 0.4354, 0.6277], ["B", 0.476, 0.1192, 0.5317], ["O", 0.2942, 0.2158, 0.4097], ["O", 0.4462, 0.1235, 0.6576], ["O", 0.4548, 0.7557, 0.427], ["O", 0.7684, 0.5207, 0.5048], ["O", 0.0603, 0.8552, 0.6234], ["O", 0.3515, 0.843, 0.6982], ["O", 0.0853, 0.7544, 0.7088], ["O", 0.0371, 0.1898, 0.7521], ["O", 0.5504, 0.587, 0.3094], ["O", 0.553, 0.897, 0.5053], ["O", 0.5343, 0.0755, 0.2805], ["O", 0.6424, 0.0438, 0.6823], ["Zr", 0.4867, 0.8317, 0.8334], ["N", 0.4125, 0.3514, 0.7269], ["Zr", 0.4296, 0.8525, 0.5638], ["O", 0.4179, 0.3697, 0.4835], ["Zr", 0.8456, 0.1099, 0.7084], ["O", 0.3033, 0.8442, 0.8067], ["Zr", 0.8289, 0.2076, 0.4202], ["Zr", 0.7236, 0.2467, 0.8323], ["O", 0.4956, 0.1115, 0.3923], ["N", 0.6548, 0.3852, 0.6784], ["N", 0.9163, 0.3978, 0.4681], ["O", 0.0974, 0.0259, 0.4717], ["Zr", 0.6478, 0.5421, 0.364], ["Zr", 0.381, 0.571, 0.6087], ["H", 0.1619, 0.382, 0.2063], ["H", 0.3811, 0.5098, 0.1988], ["H", 0.537, 0.0016, 0.2632], ["H", 0.6807, 0.4445, 0.2652], ["H", 0.8689, 0.6388, 0.8712], ["H", 0.2558, 0.3566, 0.842], ["H", 0.6005, 0.2474, 0.9205], ["H", 0.407, 0.6645, 0.9163]]}, "structure_after_r2scan": {"lattice_angstrom": [[11.0, 0.0, 0.0], [-5.5, 9.526, 0.0], [0.0, 0.0, 27.303]], "sites_fractional": [["Mo", 0.1643, 0.6514, 0.0455], ["S", 0.8315, 0.3179, 0.9886], ["S", 0.8315, 0.3179, 0.1032], ["Mo", 0.3299, 0.9838, 0.0464], ["S", 0.9971, 0.6508, 0.9885], ["S", 0.9977, 0.651, 0.1029], ["Mo", 0.1638, 0.1508, 0.0458], ["S", 0.8306, 0.8172, 0.9886], ["S", 0.8313, 0.8184, 0.1031], ["Mo", 0.3302, 0.4841, 0.0459], ["S", 0.9976, 0.1511, 0.9884], ["S", 0.997, 0.1506, 0.1028], ["Mo", 0.4971, 0.8183, 0.0459], ["S", 0.1641, 0.4844, 0.9883], ["S", 0.1642, 0.4854, 0.1027], ["Mo", 0.4975, 0.3185, 0.0462], ["S", 0.164, 0.9841, 0.9887], ["S", 0.1632, 0.9841, 0.1033], ["Mo", 0.6648, 0.6511, 0.0463], ["S", 0.3308, 0.3178, 0.9888], ["S", 0.33, 0.3177, 0.1033], ["Mo", 0.8306, 0.9843, 0.0456], ["S", 0.4981, 0.651, 0.9894], ["S", 0.4972, 0.6511, 0.1032], ["Mo", 0.6648, 0.1515, 0.046], ["S", 0.3308, 0.8188, 0.9887], ["S", 0.3302, 0.8172, 0.1033], ["Mo", 0.8309, 0.4841, 0.0459], ["S", 0.4962, 0.1504, 0.9897], ["S", 0.4977, 0.1513, 0.1033], ["Mo", 0.9973, 0.8176, 0.0458], ["S", 0.6643, 0.4849, 0.9889], ["S", 0.6647, 0.4845, 0.1034], ["Mo", 0.9976, 0.3178, 0.0459], ["S", 0.6637, 0.9846, 0.9885], ["S", 0.6645, 0.9847, 0.103], ["Zr", 0.0326, 0.3625, 0.7901], ["Zr", 0.3789, 0.5118, 0.7534], ["Zr", 0.6427, 0.7956, 0.4653], ["O", 0.6636, 0.1889, 0.4678], ["Zr", 0.9972, 0.2981, 0.6015], ["O", 0.5624, 0.2418, 0.7844], ["O", 0.6565, 0.3015, 0.8922], ["Zr", 0.1796, 0.2722, 0.4642], ["B", 0.9219, 0.5632, 0.8194], ["N", 0.5083, 0.7964, 0.6176], ["O", 0.7043, 0.4, 0.5948], ["O", 0.6459, 0.6583, 0.4174], ["O", 0.2224, 0.1477, 0.6442], ["O", 0.5838, 0.6601, 0.5237], ["O", 0.1051, 0.3085, 0.5301], ["O", 0.439, 0.7349, 0.7674], ["O", 0.2978, 0.6421, 0.552], ["B", 0.9675, 0.9182, 0.4653], ["Zr", 0.9007, 0.5742, 0.4398], ["O", 0.6758, 0.8626, 0.8328], ["Zr", 0.2569, 0.6551, 0.4052], ["O", 0.0451, 0.5565, 0.3848], ["O", 0.5455, 0.2672, 0.5259], ["O", 0.1896, 0.5167, 0.7431], ["O", 0.014, 0.2116, 0.4253], ["Zr", 0.6619, 0.2029, 0.6376], ["O", 0.0317, 0.5661, 0.7944], ["O", 0.3002, 0.6341, 0.3362], ["O", 0.9693, 0.7971, 0.4486], ["O", 0.697, 0.0014, 0.4194], ["Zr", 0.2143, 0.7122, 0.7527], ["Zr", 0.5782, 0.4844, 0.5344], ["O", 0.0646, 0.3351, 0.2052], ["B", 0.0882, 0.0925, 0.6604], ["B", 0.3445, 0.2968, 0.364], ["O", 0.8581, 0.6143, 0.3661], ["Zr", 0.3582, 0.5218, 0.2993], ["O", 0.9543, 0.8995, 0.7939], ["O", 0.2352, 0.3927, 0.8142], ["O", 0.8002, 0.6212, 0.6363], ["O", 0.2255, 0.4818, 0.45], ["Zr", 0.1172, 0.5062, 0.5091], ["O", 0.4762, 0.3294, 0.3464], ["N", 0.3877, 0.035, 0.4957], ["B", 0.0312, 0.4117, 0.2327], ["O", 0.2912, 0.858, 0.4161], ["O", 0.5129, 0.0794, 0.5757], ["O", 0.9273, 0.3209, 0.8514], ["O", 0.9479, 0.6584, 0.8556], ["O", 0.6623, 0.411, 0.416], ["Zr", 0.9197, 0.4826, 0.3272], ["O", 0.0528, 0.992, 0.6976], ["Zr", 0.5335, 0.8281, 0.6911], ["N", 0.0073, 0.4914, 0.2609], ["Zr", 0.3862, 0.0694, 0.8072], ["Zr", 0.1169, 0.0699, 0.7742], ["Zr", 0.4946, 0.2536, 0.4478], ["Zr", 0.6301, 0.4384, 0.7536], ["O", 0.4359, 0.604, 0.6847], ["O", 0.7872, 0.4589, 0.8081], ["Zr", 0.5051, 0.9704, 0.4414], ["O", 0.3871, 0.7027, 0.8873], ["O", 0.4661, 0.4463, 0.601], ["O", 0.7824, 0.198, 0.5766], ["O", 0.7119, 0.4342, 0.2983], ["N", 0.7984, 0.2839, 0.3544], ["Zr", 0.5962, 0.2244, 0.3338], ["O", 0.8267, 0.228, 0.7649], ["O", 0.2516, 0.1232, 0.8312], ["B", 0.1374, 0.8435, 0.588], ["N", 0.7455, 0.8844, 0.7172], ["O", 0.5709, 0.5767, 0.7868], ["O", 0.5529, 0.0459, 0.8414], ["Zr", 0.7789, 0.3393, 0.5264], ["Zr", 0.9149, 0.7675, 0.6855], ["O", 0.2636, 0.8599, 0.6055], ["Zr", 0.1824, 0.8865, 0.4729], ["O", 0.85, 0.9166, 0.4776], ["O", 0.9902, 0.1266, 0.6467], ["B", 0.727, 0.4787, 0.6376], ["O", 0.8717, 0.2781, 0.6631], ["O", 0.797, 0.6464, 0.7394], ["O", 0.9812, 0.4539, 0.5661], ["O", 0.1169, 0.6685, 0.4714], ["O", 0.2702, 0.3442, 0.3387], ["Zr", 0.4312, 0.3055, 0.66], ["O", 0.2735, 0.0336, 0.7454], ["O", 0.1058, 0.8284, 0.5409], ["Zr", 0.2512, 0.9537, 0.6732], ["Zr", 0.7458, 0.7872, 0.7807], ["O", 0.3265, 0.4922, 0.2254], ["O", 0.1845, 0.4359, 0.6291], ["B", 0.477, 0.1225, 0.5343], ["O", 0.3068, 0.2335, 0.4091], ["O", 0.4462, 0.1281, 0.6596], ["O", 0.4607, 0.7628, 0.4271], ["O", 0.7671, 0.5207, 0.5033], ["O", 0.0627, 0.8611, 0.625], ["O", 0.3515, 0.8481, 0.7002], ["O", 0.0855, 0.7611, 0.7113], ["O", 0.0366, 0.193, 0.7529], ["O", 0.5546, 0.601, 0.3108], ["O", 0.5543, 0.9002, 0.5063], ["O", 0.5325, 0.0979, 0.2784], ["O", 0.6431, 0.0478, 0.6837], ["Zr", 0.487, 0.8362, 0.8349], ["N", 0.4148, 0.3562, 0.7282], ["Zr", 0.4304, 0.8562, 0.5646], ["O", 0.4171, 0.3713, 0.4868], ["Zr", 0.8471, 0.115, 0.7087], ["O", 0.3051, 0.8517, 0.8084], ["Zr", 0.8336, 0.2129, 0.4208], ["Zr", 0.7248, 0.2503, 0.8327], ["O", 0.4929, 0.1171, 0.393], ["N", 0.6553, 0.3889, 0.679], ["N", 0.9181, 0.4011, 0.4687], ["O", 0.1038, 0.0334, 0.4707], ["Zr", 0.6523, 0.5498, 0.3633], ["Zr", 0.3778, 0.5736, 0.6106], ["H", 0.1701, 0.3823, 0.2059], ["H", 0.3915, 0.5351, 0.1988], ["H", 0.5355, 0.025, 0.2603], ["H", 0.6917, 0.4434, 0.2646], ["H", 0.8646, 0.6348, 0.8742], ["H", 0.2554, 0.3381, 0.8371], ["H", 0.586, 0.2448, 0.9159], ["H", 0.4082, 0.6472, 0.9092]]}, "definitions": "The barrier for holes is the channel's valence edge less the insulator's, and that for electrons is the insulator's conduction edge less the channel's. By our own rule, the glass's valence edge passes over one filled level for every 20 anions, which in oxides usually puts it 0.2 to 0.7 eV under the highest, and with nitrogen can put it further. Its conduction edge passes over up to as many empty levels that are spread over fewer than ten atoms.", "run_times": ["r²SCAN and HSE06 on the channel in our DFT code, 2 runs (3 to 12 atoms): 8 to 30 s each on 16 vCPUs (AMD EPYC, Intel Xeon).", "melt, quench and vibrations of the glass with PET-MAD, 6 runs (104 atoms): 1,571 to 3,755 s each on 4 vCPUs (AMD EPYC).", "r²SCAN relaxation of the glass in our DFT code, 6 runs (104 atoms): 183 to 572 s each on 16 vCPUs (AMD EPYC).", "levels of the glass in our DFT code, once with HSE06 and twice with dielectric-dependent PBE0, 6 runs (104 atoms): 199 to 357 s each on 16 vCPUs (AMD EPYC, Intel Xeon).", "melt and quench of the film with PET-MAD, 16 runs (127 atoms): 1,242 to 2,470 s each on 4 vCPUs (AMD EPYC, Intel Xeon).", "relaxation of the sheet on the film with PET-MAD and D3, 16 runs (163 atoms): 419 to 796 s each on 4 vCPUs (AMD EPYC).", "r²SCAN+rVV10 relaxation of the stack in our DFT code, 16 runs (163 atoms): 75 to 118 s each on 16 vCPUs (AMD EPYC, Intel Xeon)."]}